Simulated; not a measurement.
{"formula": "FeAuAl2", "space_group": "P4/mmm", "property": "magnetocrystalline anisotropy and orbital moments", "method": {"name": "r²SCAN with spin–orbit coupling, in the projected form, by second variation, summed by tetrahedra", "program": "dft", "known_error": "On 20 ferromagnetic metals in our tests, given their measured structures and orders, it had the measured easy direction for 16 and the anisotropy constant within a factor of two for 10, but another order can reverse its sign. r²SCAN has no unique form for spins that can tilt. On 60 random magnets with small cells, in the DFT code but with smearing, older PAW data and coarser k-meshes, the spin–orbit part in its multicollinear form, which we trust less, differed from the projected form's by a median of 21%, and had the other sign for 6. In the projected form, second variation came within 10% of self-consistent runs for 56 of the 58 of those that had both."}, "notes": ["In the calculated order, spins are opposed in all of the Fe–Fe pairs at 3.02 Å and in none at 4.27 Å. The real crystal's pattern can be another.", "With so heavy an element, second variation can be a third off a self-consistent result.", "The anisotropy is for 0 K, and includes the dipolar energy. We haven't tested the orbital moments against measurements.", "The remaining notes are on the crystal's structure and ground state.", "r²SCAN puts the magnetic metals Cr, Fe and Co too low in energy beside many of their compounds, so one that has been made can seem unstable, most of all where that element is among its competing phases.", "r²SCAN can give a metal moments that are too large, or that the real one lacks, and can choose the wrong order."], "structure": {"cell": {"a": 3.022, "c": 6.088}, "sites": [["Fe", "1a", 0, 0, 0], ["Au", "1b", 0, 0, 0.5], ["Al", "2h", 0.5, 0.5, 0.2173]], "relaxed_in": "r²SCAN", "starting_structure": "a calculated one from the Alexandria database"}, "values": {"anisotropy_constant_MJ_per_m3": 0.69, "anisotropy_energy_meV_per_magnetic_atom": 0.24, "easy_axis": "c", "direction_is_clear_of_the_k_point_error": true, "orbital_moments_μB": {"spins along c": {"Fe": 0.031, "Au": 0.005}, "spins along a": {"Fe": 0.037, "Au": 0.012}}}, "ground_state": {"method": "r²SCAN", "program": "dft", "energy_above_hull_meV_per_atom": 76, "magnetic_order": "antiferromagnetic"}, "notes_on_the_results": {"notes": ["Spin–orbit coupling is added to the collinear state by second variation. In r²SCAN the spin moments within atomic spheres are Fe ±1.50 μB.", "The easy axis is c. Spins at right angles to it, along a, cost 0.239 meV per magnetic atom more, so K = 0.69 MJ/m³, to within about 0.03 from the k-points and how they are summed.", "In meV per magnetic atom, the energy along a less that along c is made of +0.232 from spin–orbit coupling in second variation with smearing, −0.001 from removing the smearing and +0.008 from the dipolar fields between the atoms (without a sample's shape). Half the change in each element's spin–orbit energy is Fe +0.040, Au +0.171, Al +0.002. That splits what two elements cause together equally between them, and would add up to the first part if second order were exact.", "Orbital moments are means over a site's atoms, projected on orthogonalised (Löwdin) atomic orbitals, in second variation, and positive where parallel to the atom's spin.", "The dipolar part is summed over the spin density of the run without spin–orbit coupling. It leaves out each atom's field on itself, taking an atom to be all the points that lie nearest to it.", "In its projected form, r²SCAN sees the spin density only along the direction that is being tested, so a tilt of the spins away from that direction has no exchange field.", "The finest k-mesh has 11,664 points. The directions' energies are summed on it by tetrahedra, which have no smearing but converge more slowly with the k-mesh. The density, the spin and orbital moments and the elements' shares have a Gaussian smearing of 0.1 eV. The PAW data and the cutoff, of 561 eV, are the defaults of the DFT code."]}, "run_times": {"this_property": ["r²SCAN single point (8 atoms, 432 k-points, spin-polarised): 15 s on 4 vCPUs (Intel Xeon).", "NumPy and SciPy, dipolar sum over the spin density: 3 s on 4 vCPUs (Intel Xeon).", "r²SCAN single point with force-theorem magnetic anisotropy, continued from the converged state, 2 runs (8 atoms, 432 k-points, spin-polarised): 4.0 min (3,456-point k-mesh for the non-self-consistent bands) and 4.8 min (11,664-point k-mesh for the non-self-consistent bands) on 4 vCPUs (Intel Xeon).", "Together these used 36 vCPU-minutes."]}}